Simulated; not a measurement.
{"title": "β-hydride elimination, on α-cristobalite SiO₂(101) with 4.9 single silanols per nm²: first Ta(NMe₂)₅ binds at O–H and loses NMe₂ as HNMe₂; and in this step the grafted group's NMe₂ gives a hydrogen to the central atom and leaves", "sort": "β-hydride elimination", "process": "Steps of this sort occur in a precursor's thermal decomposition, as in chemical vapour deposition. These molecules and this surface are one of many combinations that were calculated for comparison, and need not be a working process.", "equation": "O–Ta(NMe₂)₄* → O–TaH(NMe₂)₃* + MeN=CH₂", "notation": "A star marks what is bound to the surface. The atoms before a grafted atom count the surface's hydrogens that its ligands have taken, and it may be bonded to more. NMe₂ is dimethylamido.", "surface": "α-cristobalite SiO₂(101) with 4.9 single silanols per nm², carrying the product of O–H* + Ta(NMe₂)₅ → O–Ta(NMe₂)₄* + HNMe₂. Its Ta atom is bonded to one O of the face's own", "molecules": ["Ta(NMe₂)₅, pentakis(dimethylamido)tantalum (PDMAT)"], "series": [{"series": "on α-cristobalite SiO₂(101) with 4.9 single silanols per nm²: first M(NMe₂)₅ binds at O–H and loses NMe₂ as HNMe₂; and in this step the grafted group's NMe₂ gives a hydrogen to the central atom and leaves", "what_changes": "the central atom M", "here": "Ta"}, {"series": "on α-cristobalite SiO₂(101) with 4.9 single silanols per nm²: first TaL₅ binds at O–H and loses L as HL; and in this step the grafted group's L gives a hydrogen to the central atom and leaves", "what_changes": "the ligand L", "here": "NMe₂"}, {"series": "on α-cristobalite SiO₂(101) with 4.9 single silanols per nm²: first a precursor of Ta binds at O–H and loses NMe₂ as HNMe₂; and in this step the grafted group's NMe₂ gives a hydrogen to the central atom and leaves", "what_changes": "the rest of the precursor", "here": "Ta(NMe₂)₅"}], "method": {"slab": "The slab was cut from the bulk crystal, with two sheets of tetrahedra. Its lowest layers are held at the bulk's places, and their cut bonds are capped with H. Its top was annealed with the learned potential PET-MAD-S 1.6, and r²SCAN+rVV10 then chose among several forms. The cell has r²SCAN+rVV10's own lattice constants. For this record DFT relaxed all but the 40 held atoms of the slab's 148 (TaSi₃₂C₈H₃₉N₄O₆₄), in a periodic cell of 12.86 by 12.86 Å at 99° (1.63 nm²) that is 27.5 Å high. Any DFT that went into making the slab beforehand, as for its lattice constants, was done in our DFT code, another plane-wave PAW code.", "dft": "Plane-wave PAW DFT in VASP 6.6.1, with a cutoff of 500 eV, the Γ point alone, Gaussian smearing of 0.01 eV and a dipole correction. Each gas is one molecule in a box, at the same cutoff. The PAW datasets are VASP's C_GW_new, H_GW, N_GW_new, O_GW_new, Si and Ta_sv_GW, whose projectors are applied in real space on slabs. Structures were converged on r²SCAN+rVV10's own forces, to 0.03 eV/Å unless a doubt says otherwise, by our optimiser, in which a learned potential only chooses the next point. Each energy is then a single point from a fresh start, with its total moment held at a whole number. Where a closed shell on a slab had orbitals that polarise easily, or a narrow gap, a start with opposed moments was tried too, and a triplet if that won, if the gap was narrow or, in r²SCAN+rVV10, if one atom had filled and empty levels close together. A molecule with a small gap was tried at other total moments. Other methods began from r²SCAN+rVV10's moments, and on a slab kept an open shell's total. The lowest state is given, and that search can miss a lower one. The values in HSE06-D3(BJ), rev-vdW-DF2 and RPBE are such single points on r²SCAN+rVV10's structures, and not those methods' own minima or saddles. RPBE has no dispersion term, so can put a state that dispersion binds, as it does a large adsorbed molecule, far too high. Short launches in RPBE start each run, seed its spins, and print the charges of r²SCAN+rVV10's orbitals, which they then hold still. Their energies and forces, of which VASP can warn, aren't used.", "search": "Paths were searched with the potential PET-MAD (PET-MAD-S 1.6, learned from r²SCAN without spin), with D3(BJ) added. From 8 choices of reacting atoms it relaxed 276 poses with the bonds half made, tried to climb from 33 of them to saddles, and drove the bonds from 20 other starts, and found 26 paths, repeats included. A second learned potential made 159 further searches for saddles. The path that is given began as the second potential's proposal. 9 of the lowest paths were then tried in DFT. The record gives one that runs downhill from the gas if there is one, and otherwise the lowest, preferring those without side reactions. Each saddle has a negative curvature in DFT, and was followed down on both sides. A lower path, or another reaction altogether, may exist.", "clusters": "A value “on a cluster” is the slab's in HSE06-D3(BJ), plus the named method's less HSE06-D3(BJ)'s on C3H15N4OTa, which is cut from each structure around the reacting atoms, with H on its 6 cut bonds. A gas is its own cluster. Those runs are PySCF's, all-electron and scalar-relativistic (X2C), with density fitting and no counterpoise correction. The functionals are in x2c-TZVPPall with added diffuse functions, and the VV10 and rVV10 terms are evaluated on densities that were converged without them. Whatever the cluster leaves out, such as most of a molecule's binding by dispersion, stays the hybrid's. As a test of the cut, the change from r²SCAN+rVV10 to HSE06-D3(BJ) in the barrier differs by 0.03 eV between cluster and slab, or 1% of that value. In six other cases, ωB97M-V's values on a cluster lay a mean 0.07 eV (6%) from its values on the whole slab in our DFT code, mostly binding more, and 0.19 eV (25%) for one adsorption.", "zero_point_terms": "They are harmonic, from the vibrations of 14 atoms at and around the reacting bonds, with all the others held. Each is for r²SCAN+rVV10's own states, and needn't suit a method whose value is between others. DFT's are from central differences of 0.03 Å, which soften the turning of an X–H, so that a free H₂'s or HF's reads up to about 200i cm⁻¹. "}, "known_errors": ["This sort of step hasn't been checked against measurements. Where 17 of our saddles' energies from the gas were set against experiments, mostly for small molecules on silicon and metals, r²SCAN+rVV10 was off by 0.38 eV on average (70% of their mean size), and too low in 16. On the same structures the error was 0.30 eV (55%) in rev-vdW-DF2, 0.28 eV (51%) in RPBE. These checks, and any counts of repeated searches, are from calculations in our DFT code, another code. On our DFT code's structures for 81 cases, VASP's barriers and energies differed from that code's by a mean 0.016 eV in r²SCAN+rVV10 (1.4% of their mean size), by 0.009 eV or less in HSE06-D3(BJ) and RPBE (under 1%), and by 0.031 eV in rev-vdW-DF2 (3%). In the 38 quickest of 64 cases that were repeated whole, r²SCAN+rVV10's values differed by a median 0.013 eV (1%). But three of those searches ended with another path or site, and had values up to fourfold, or 1.5 eV, apart.", "In 97 random steps of this kind, searched with one potential, a second search with twice the tries found a path more than 0.1 eV lower, or one with no barrier, in 16, where barriers averaged 0.9 eV. Three slower ones hadn't ended, and neither search can find a mechanism that wasn't among its routes.", "In our DFT code, a finer k-mesh moved barriers and reaction energies by under 0.01 eV on average (under 1%), and by 0.17 eV at most.", "Energies are electronic ones, extrapolated to no smearing, with no zero-point, thermal or entropy terms and no spin–orbit coupling. They hold for this slab and coverage, and the slab's size wasn't varied for this case."], "doubts": ["Some of these results are doubtful; see the notes after them."], "reacting_bonds": {"site_and_mechanism": "from a CH₃ bonded to one N", "bonds_to_form": ["Ta112–H125"], "bonds_to_break": ["C122–H125"], "bonds_free_to_break_or_stay": ["Ta112–N123"]}, "outcome": "One saddle was found on the path. The path's largest rise is from the surface before the step to the products apart.", "values": [{"quantity": "barrier", "definition": "The energy of the saddle less that of the surface before the step. The path itself starts 0.15 eV above the latter, and no barrier between those two was calculated.", "eV": {"r²SCAN+rVV10": 1.83, "HSE06-D3(BJ)": 1.92, "rev-vdW-DF2": 1.8, "RPBE": 1.82, "ωB97M-V on a cluster": 1.76}, "agreement": "The slab's 3 methods with dispersion span 0.12 eV, or 7% of r²SCAN+rVV10's value.", "zero_point_term_to_add_eV": {"r²SCAN+rVV10": -0.14}}, {"quantity": "reverse barrier", "definition": "The energy of the saddle less that of the path's end.", "eV": {"r²SCAN+rVV10": 0.11, "HSE06-D3(BJ)": 0.13, "rev-vdW-DF2": 0.09, "RPBE": 0.12, "ωB97M-V on a cluster": 0.15}, "agreement": "The slab's 3 methods with dispersion span 0.04 eV, or 36% of r²SCAN+rVV10's value.", "zero_point_term_to_add_eV": {"r²SCAN+rVV10": -0.02}}, {"quantity": "largest rise", "definition": "Each method's own largest rise from one state to a later one, between the reactants and the products, among the states that it calculated. In r²SCAN+rVV10 it's from the surface before the step to the products apart.", "eV": {"r²SCAN+rVV10": 2.24, "HSE06-D3(BJ)": 2.19, "rev-vdW-DF2": 2.08, "RPBE": 1.82, "ωB97M-V on a cluster": 2.13}, "agreement": "The slab's 3 methods with dispersion span 0.16 eV, or 7% of r²SCAN+rVV10's value.", "zero_point_term_to_add_eV": {"r²SCAN+rVV10": -0.18}}, {"quantity": "reaction energy", "definition": "The energy of the products apart less that of the surface before the step. It's negative where the step releases energy. The surface after was relaxed from this path's end, and may not be in its lowest form.", "eV": {"r²SCAN+rVV10": 2.24, "HSE06-D3(BJ)": 2.19, "rev-vdW-DF2": 2.08, "RPBE": 1.19, "ωB97M-V on a cluster": 2.13}, "agreement": "The slab's 3 methods with dispersion agree on the sign, and span 0.16 eV, or 7% of r²SCAN+rVV10's value. RPBE, without dispersion, has the same sign as r²SCAN+rVV10.", "zero_point_term_to_add_eV": {"r²SCAN+rVV10": -0.18}}, {"quantity": "reaction energy to the lowest product found", "definition": "The same equation's energy, to the lowest product of a separate search over sites and conformers, which a learned potential proposed and DFT relaxed. No path to that product was calculated. This case's series take this value. Its route or site, before it relaxed: from a CH₃ bonded to one N. In it Ta112 is bonded to H143, O105, N123, N132 and N114; H143 is bonded to Ta112.", "eV": {"r²SCAN+rVV10": 2.02, "HSE06-D3(BJ)": 1.89, "rev-vdW-DF2": 1.86, "RPBE": 0.91}, "agreement": "The slab's 3 methods with dispersion agree on the sign, and span 0.16 eV, or 8% of r²SCAN+rVV10's value. RPBE, without dispersion, has the same sign as r²SCAN+rVV10."}, {"quantity": "reaction energy before anything leaves", "definition": "The energy of the path's end less that of the surface before the step.", "eV": {"r²SCAN+rVV10": 1.72, "HSE06-D3(BJ)": 1.8, "rev-vdW-DF2": 1.71, "RPBE": 1.7, "ωB97M-V on a cluster": 1.61}, "agreement": "The slab's 3 methods with dispersion agree on the sign, and span 0.09 eV, or 5% of r²SCAN+rVV10's value. RPBE, without dispersion, has the same sign as r²SCAN+rVV10.", "zero_point_term_to_add_eV": {"r²SCAN+rVV10": -0.12}}, {"quantity": "desorption energy of what leaves", "definition": "The energy of the products apart less that of the path's end. It includes the surface's relaxation afterwards, and no barrier to it was searched for.", "eV": {"r²SCAN+rVV10": 0.52, "HSE06-D3(BJ)": 0.39, "rev-vdW-DF2": 0.37, "RPBE": -0.51, "ωB97M-V on a cluster": 0.52}, "agreement": "The slab's 3 methods with dispersion agree on the sign, and span 0.15 eV, or 29% of r²SCAN+rVV10's value. RPBE, without dispersion, has the opposite sign to r²SCAN+rVV10.", "zero_point_term_to_add_eV": {"r²SCAN+rVV10": -0.07}}], "rate_constants": {"about": "log₁₀ of rates in s⁻¹ over one saddle at one site, by harmonic transition-state theory. Each takes its method's energies, and r²SCAN+rVV10's quantum vibrations of the atoms that the zero-point terms cover, with those under 50 cm⁻¹ raised to that. The spread is that of the methods with dispersion. It isn't the whole error, since tunnelling, other paths, anharmonic motion and the other atoms' entropy are left out. None is given where a barrier is too low for the theory, or from a molecule that the method binds by under 3kT. They haven't been checked against measurements, and aren't rates of growth or etching.", "tables": [{"of": "From the surface before the step over the saddle. The products lie above this saddle, so the whole step can be far slower.", "rates": [{"celsius": 100, "log10_per_second": {"r²SCAN+rVV10": -9.9, "HSE06-D3(BJ)": -11.1, "rev-vdW-DF2": -9.5, "RPBE": -9.7, "ωB97M-V on a cluster": -8.9}, "spread_in_decades": 2.2}, {"celsius": 200, "log10_per_second": {"r²SCAN+rVV10": -5.0, "HSE06-D3(BJ)": -6.0, "rev-vdW-DF2": -4.7, "RPBE": -4.8, "ωB97M-V on a cluster": -4.2}, "spread_in_decades": 1.8}, {"celsius": 300, "log10_per_second": {"r²SCAN+rVV10": -1.8, "HSE06-D3(BJ)": -2.6, "rev-vdW-DF2": -1.5, "RPBE": -1.7, "ωB97M-V on a cluster": -1.1}, "spread_in_decades": 1.5}, {"celsius": 400, "log10_per_second": {"r²SCAN+rVV10": 0.5, "HSE06-D3(BJ)": -0.2, "rev-vdW-DF2": 0.7, "RPBE": 0.6, "ωB97M-V on a cluster": 1.0}, "spread_in_decades": 1.2}]}, {"of": "Backwards from the path's end over the saddle. The molecule can desorb instead, so this doesn't rank gases by how readily they react.", "rates": [{"celsius": 100, "log10_per_second": {"r²SCAN+rVV10": 11.4, "HSE06-D3(BJ)": 11.2, "rev-vdW-DF2": 11.6, "RPBE": null, "ωB97M-V on a cluster": 10.8}, "spread_in_decades": 0.8}, {"celsius": 200, "log10_per_second": {"r²SCAN+rVV10": 11.6, "HSE06-D3(BJ)": 11.5, "rev-vdW-DF2": 11.8, "RPBE": null, "ωB97M-V on a cluster": 11.2}, "spread_in_decades": 0.6}, {"celsius": 300, "log10_per_second": {"r²SCAN+rVV10": 11.8, "HSE06-D3(BJ)": 11.7, "rev-vdW-DF2": 12.0, "RPBE": null, "ωB97M-V on a cluster": 11.5}, "spread_in_decades": 0.5}, {"celsius": 400, "log10_per_second": {"r²SCAN+rVV10": 12.0, "HSE06-D3(BJ)": 11.8, "rev-vdW-DF2": 12.1, "RPBE": null, "ωB97M-V on a cluster": 11.7}, "spread_in_decades": 0.4}]}]}, "notes": ["HSE06-D3(BJ)'s exact exchange is on VASP's coarser grid (PRECFOCK = Fast). "], "states": {"about": "All of these are r²SCAN+rVV10's, unless a key names another method. An atom's number is its place in the cell, and a bonded neighbour is any atom within about 1.3 times the sum of the covalent radii, which at a saddle can be a mere contact. Energies count from the surface before the step, with any arriving gas far away. An imaginary wavenumber is from DFT's curvature along a direction that the optimiser's model gave, so its size is roughly a lower limit. Stiff vibrations are the harmonic ones above 1300 cm⁻¹, of the atoms around the reacting bonds alone. A slab's gap and edges are those of the whole thin slab at its k-points, surface states and underside included, so they aren't the material's own. Where a molecule has no bound empty level, its LUMO is a state of its box. The dipole is the whole cell's, and is positive where its positive end is on top. Bader's charges are from VASP's smooth valence density, in basins that critic2 found, and in tests lay up to 0.23 e from those of our DFT code (about 6% of Si's, and 10% of H's). ", "in_order": [{"state": "the surface before the step", "is": "a minimum", "energy_eV": 0.0, "lengths_Å": {"Ta112–H125": 3.05, "C122–H125": 1.09, "Ta112–N123": 1.98}, "bonded_neighbours_Å": {"Ta112": "N132 1.95, N123 1.98, N141 2.03, N114 2.07, O105 2.02", "C122": "H125 1.09, H126 1.10, H127 1.10, N123 1.46", "N123": "C124 1.46, C122 1.46, Ta112 1.98", "H125": "C122 1.09"}, "bader_charges_e": {"Ta112": 2.62, "C122": 0.37, "N123": -1.27, "H125": 0.08}, "gap_eV": {"r²SCAN+rVV10": 3.81, "HSE06-D3(BJ)": 4.72}, "band_edges_from_the_vacuum_eV": {"r²SCAN+rVV10": {"highest_filled": -5.08, "lowest_empty": -1.26}, "HSE06-D3(BJ)": {"highest_filled": -5.68, "lowest_empty": -0.96}}, "dipole_e_Å": 0.61}, {"state": "the path's start", "is": "a minimum", "energy_eV": 0.15, "lengths_Å": {"Ta112–H125": 3.05, "C122–H125": 1.09, "Ta112–N123": 2.05}}, {"state": "the saddle", "is": "a saddle", "energy_eV": 1.83, "lengths_Å": {"Ta112–H125": 1.81, "C122–H125": 2.29, "Ta112–N123": 2.58}, "angles_deg": {"C122–H125–Ta112": 96, "N123–Ta112–H125": 71}, "bonded_neighbours_Å": {"Ta112": "H125 1.81, N114 1.96, N141 2.03, N132 2.06, N123 2.58, O105 1.98", "C122": "H127 1.08, H126 1.10, N123 1.28", "N123": "C122 1.28, C124 1.46, Ta112 2.58", "H125": "Ta112 1.81"}, "bader_charges_e": {"Ta112": 2.57, "C122": 0.69, "N123": -1.33, "H125": -0.45}, "gap_eV": {"r²SCAN+rVV10": 3.19, "HSE06-D3(BJ)": 4.21}, "dipole_e_Å": 0.65}, {"state": "the path's end", "is": "a minimum", "energy_eV": 1.72, "lengths_Å": {"Ta112–H125": 1.79, "C122–H125": 2.54, "Ta112–N123": 2.51}, "bonded_neighbours_Å": {"Ta112": "H125 1.79, N114 1.97, N141 2.02, N132 2.07, N123 2.51, O105 2.01", "C122": "H127 1.09, H126 1.09, N123 1.27", "N123": "C122 1.27, C124 1.46, Ta112 2.51", "H125": "Ta112 1.79"}, "bader_charges_e": {"Ta112": 2.57, "C122": 0.76, "N123": -1.29, "H125": -0.46}, "gap_eV": {"r²SCAN+rVV10": 3.0, "HSE06-D3(BJ)": 4.04}, "dipole_e_Å": 0.56}, {"state": "the surface after the step", "is": "a minimum", "lengths_Å": {"Ta112–H125": 1.76}, "stiff_vibrations_per_cm": [1830], "bonded_neighbours_Å": {"Ta112": "H125 1.76, N114 1.93, N132 2.01, N141 2.01, O105 2.02, C115 2.79", "H125": "Ta112 1.76"}, "bader_charges_e": {"Ta112": 2.48, "H125": -0.41}, "gap_eV": {"r²SCAN+rVV10": 3.91, "HSE06-D3(BJ)": 4.79}, "band_edges_from_the_vacuum_eV": {"r²SCAN+rVV10": {"highest_filled": -5.23, "lowest_empty": -1.33}, "HSE06-D3(BJ)": {"highest_filled": -5.83, "lowest_empty": -1.04}}, "dipole_e_Å": 0.64}, {"state": "the leaving gas", "is": "a molecule of C₂H₅N", "bonded_neighbours_Å": {"C122": "H127 1.09, H126 1.10, N123 1.26", "N123": "C122 1.26, C124 1.45"}, "bader_charges_e": {"C122": 0.84, "N123": -1.25}, "homo_lumo_gap_eV": {"r²SCAN+rVV10": 4.95, "HSE06-D3(BJ)": 6.16}}]}, "structures": {"about": "Positions in Å of the reacting groups and the atoms that hold them, with the vacuum along +z. The slab is periodic in its plane, so two bonded atoms may be printed a cell apart. The minima and saddles are r²SCAN+rVV10's.", "the path's start": "O105 4.93 11.43 14.16; Ta112 4.61 11.06 16.11; N114 6.54 11.34 16.41; C122 3.73 13.88 15.65; N123 3.21 12.53 15.87; C124 2.09 12.57 16.80; H125 4.57 13.88 14.95; H126 4.08 14.33 16.60; H127 2.97 14.55 15.25; H128 2.38 12.99 17.78; H129 1.68 11.57 16.97; H130 1.28 13.20 16.40; N132 4.00 9.17 16.02; N141 4.35 11.07 18.12", "the saddle": "O105 4.97 11.57 14.24; Ta112 5.11 11.16 16.17; N114 7.06 10.98 16.28; C122 2.94 13.29 15.88; N123 2.69 12.05 16.06; C124 1.66 11.71 17.03; H125 5.14 12.95 16.41; H126 2.46 14.07 16.46; H127 3.61 13.59 15.08; H128 1.37 12.58 17.64; H129 2.00 10.91 17.69; H130 0.78 11.34 16.49; N132 4.20 9.30 16.10; N141 4.92 11.21 18.19", "the path's end": "O105 4.88 11.52 14.23; Ta112 5.15 11.14 16.18; N114 7.11 10.97 16.19; C122 2.75 13.38 16.15; N123 2.86 12.14 16.39; C124 1.71 11.51 17.03; H125 5.24 12.92 16.32; H126 1.86 13.95 16.43; H127 3.57 13.90 15.65; H128 1.05 12.26 17.49; H129 2.04 10.80 17.79; H130 1.13 10.96 16.29; N132 4.21 9.30 16.09; N141 5.11 11.14 18.20"}, "notes_on_the_results": {"doubts": ["Another proposed path, which might be lower, came to nothing in DFT. It reacted in another way first.", "At the saddle none of the step's own bonds is clearly forming or breaking: each is either well beyond a bond's length or little changed by the unstable mode, in which H126 moves most. So it's either a very loose saddle or that of another motion on the way, such as a group's turning. Values that rest on it are this path's, and a better path may lie lower."]}, "run_times": ["search for the lowest product with the learned potential PET-MAD and D3(BJ), 2 runs (148 to 158 atoms): 554 to 1,082 s each on 16 vCPUs (AMD EPYC, Intel Xeon).", "first guesses at the step's saddles with the learned potential PET-MAD and D3(BJ), 2 runs (148 to 158 atoms): 570 to 677 s each on 16 vCPUs (AMD EPYC, Intel Xeon).", "relaxations with a learned potential, and not DFT, 2 runs (140 to 148 atoms): 16 to 40 s each on one shared H100.", "checks of the proposed structures with the learned potential PET-MAD and D3(BJ), 3 runs (148 to 158 atoms): 72 to 419 s each on 8 vCPUs (AMD EPYC, Intel Xeon).", "search for the step's paths with the learned potential PET-MAD and D3(BJ) (148 atoms): 4,645 s on 16 vCPUs (AMD EPYC).", "searches for saddles and their ends with a learned potential, and not DFT, 3 runs (148 atoms): 17 to 117 s each on one shared H100.", "single points of a molecule or a capped cluster in HSE06-D3(BJ), ωB97M-V, r²SCAN+rVV10, in a triple-zeta basis, in PySCF, 5 runs (8 to 24 atoms): 34 to 295 s each on 8 vCPUs (AMD EPYC)."]}